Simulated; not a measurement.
{"formula": "MgAg2Zn", "space_group": "Fm-3m", "property": "optical response and colour of a metal", "method": {"name": "r²SCAN", "program": "dft", "known_error": "In our tests on 21 metals, its reflectance near 633 nm missed the measured one by 4 percentage points in the median, but by 19 to 28 in copper, TiN and AuAl₂, and in an earlier test by 38 in VN."}, "notes": ["The spectrum is that of independent particles, without local fields or spin–orbit coupling. The free electrons' damping isn't calculated, but taken as 0.1 eV. The transitions between bands are smeared by 0.1 eV, and their lifetimes, which would smooth peaks and dips, are left out.", "A reflectance is a flat surface's at normal incidence, and the colour is that of its mirror reflection in daylight. They and ε are means over polarisations. The film is free-standing and has that mean ε, and the sunlight is AM1.5G. The sphere is far smaller than the wavelength, and a value for a range is a mean over photon energy. The dip is the lowest clear local minimum from 390 to 750 nm, and its place is only rough.", "r²SCAN puts the filled d bands of Ag too high, so any transitions from them begin too low, in a true metal by some tenths of an eV.", "The lowest plasmon is taken as the first energy at which ε₁ rises through zero with an ε₂ under 2, or under 5 if that zero is sharp. The strongest peak of energy loss can lie far higher."], "structure": {"cell": {"a": 6.421}, "sites": [["Mg", "4a", 0, 0, 0], ["Ag", "8c", 0.25, 0.25, 0.25], ["Zn", "4b", 0.5, 0.5, 0.5]], "relaxed_in": "r²SCAN", "starting_structure": "a measured one from the Crystallography Open Database"}, "values": {"unscreened_plasma_energy_of_free_electrons_eV": 8.94, "lowest_plasmon_eV": 7.87, "interband_onset_eV": null, "reflectance_percent": {"450 nm": 56, "550 nm": 40, "633 nm": 89, "650 nm": 91}, "permittivity_at_633_nm": {"ε1": -11, "ε2": 2.4}, "dip_in_reflectance": {"wavelength_nm": 540, "reflectance_percent": 36}, "interband_ε2": {"0.5 eV": 42, "0.75 eV": 8.7, "1 eV": 3.3, "1.25 eV": 1.6, "1.5 eV": 0.87, "2 eV": 1.6, "3 eV": 14, "5 eV": 2.7}, "plasmonic_quality_−ε1/ε2_at_633_nm": 4.6, "colour_CIELAB": {"L*": 79, "a*": 31, "b*": 0, "C*": 31}, "sunlight_absorbed_by_an_opaque_piece_percent": 18, "daylight_through_a_10_nm_film_percent": 54, "absorption_of_a_small_sphere_in_water_um2_per_um3": {"400 to 700 nm": 21, "700 to 1350 nm": 0.62}, "mean_interband_ε2_from_800_to_2500_nm": 7.4}, "ground_state": {"method": "r²SCAN", "program": "dft", "energy_above_hull_meV_per_atom": 4, "magnetic_order": "none"}, "notes_on_the_results": {"notes": ["The mean ε₁ first rises through zero at 2.31 eV, but with an ε₂ of 6.7 that is too damped to count as a plasmon. The lowest zero that is sharp, or has little loss, is the plasmon at 7.87 eV.", "Up to 8 eV, the mean ε₂ of the transitions between bands has a local peak of 16 at 2.8 eV. It is already over 1 at 0.3 eV, the lowest energy that is looked at, so no onset is given. But it falls under 1 higher up. Counting only energies below 5 eV, it stays there longest from 1.44 eV, and that stretch ends at 1.89 eV. A clear window, in which it stays under 1 just above the plasmon, is looked for only where the plasmon lies under 5 eV.", "Between 0.5 and 5 eV, a small sphere of it in water absorbs with its most prominent peak at 4.88 eV, where its cross-section for each volume is 183 μm² per μm³ and ε is −3.0 + 2.8i. The sphere's plasmon needs ε₁ near −3.5 and a small ε₂."]}, "run_times": {"this_property": ["r²SCAN single point with independent-particle optics (4 atoms, 1,024 k-points, 21 empty bands): 39 s on 4 vCPUs (AMD EPYC)."]}}